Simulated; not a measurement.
{"formula": "Au2Ga2Sn", "space_group": "P6_3/mmc", "property": "band gap", "method": {"name": "HSE06, without phonons or spin–orbit coupling", "program": "dft", "known_error": "In our tests HSE06 closed several narrow gaps, of up to 0.3 eV, and an optical one of 0.75 eV. A zero can also be false where the real crystal has a lower symmetry."}, "structure": {"cell": {"a": 4.28, "c": 12.853}, "sites": [["Au", "4f", "1/3", "2/3", 0.1368], ["Ga", "4f", "1/3", "2/3", 0.5652], ["Sn", "2b", 0, 0, 0.25]], "relaxed_in": "r²SCAN", "starting_structure": "a calculated one, made by putting other elements into a structure from the Materials Project or the Crystallography Open Database and relaxing it with the learned potential PET-OMat"}, "values": {"band_gap_eV": 0.0, "band_gap_with_spin_orbit_eV": null}, "ground_state": {"method": "r²SCAN", "program": "dft", "energy_above_hull_meV_per_atom": 0, "band_gap_eV": 0.0, "band_gap_with_spin_orbit_eV": 0.0, "magnetic_order": "none"}, "notes_on_the_results": {"notes": ["HSE06 with spin–orbit coupling wasn't run, since so plain a metal would have no gap with it either."]}, "run_times": {"this_property": ["HSE06 single point with band energies (10 atoms, 147 k-points, bands at 5 k-points): 56 s on 16 vCPUs (AMD EPYC)."]}}